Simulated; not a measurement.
{"formula": "BiHgN", "space_group": "P-1", "property": "vacancy", "of": {"defect": "Bi vacancy", "charge": 0}, "method": {"name": "r²SCAN+rVV10 supercell, relaxed in a fixed cell", "program": "dft", "known_error": "In 25 pure metals the vacancy's energy was 0.3 eV from the measured one on average and up to 1.1 eV off; no alloy or metallic compound was checked, and of magnetic compounds only two oxides, whose O vacancies were 0.3 and 0.9 eV too high."}, "notes": ["An element's sites are numbered in the order in which the structure lists them.", "The values leave out spin–orbit coupling."], "caution": "The crystal's structure or ground state is in some doubt; see the notes after the results.", "values": {"formation_energy_with_its_atom_put_in_its_element_eV": null, "element_as": null, "change_of_net_moment_muB": null}, "structure": {"cell": {"a": 3.345, "b": 9.539, "c": 11.54, "alpha": 80.81, "beta": 92.31, "gamma": 84.49}, "sites": [["Bi", "2i", -0.2078, 0.3354, 0.2781], ["Bi", "2i", 0.3312, 0.3454, 0.7722], ["Hg", "2i", 0.1153, 0.3407, 0.5223], ["Hg", "2i", 0.247, 0.3544, 0.035], ["N", "2i", 0.0224, 0.9971, 0.0477], ["N", "2i", 0.4781, 0.0031, 0.4523]], "relaxed_in": "r²SCAN+rVV10", "starting_structure": "a calculated one from the Alexandria database"}, "ground_state": {"method": "r²SCAN+rVV10", "program": "dft", "energy_above_hull_meV_per_atom": 128, "magnetic_order": "none"}, "notes_on_the_results": {"notes": ["Its energy isn't settled. Of the 27 atoms over 5.3 Å away, it moves 15 by more than the 0.5 Å that is allowed. The largest such move is N's 2.85 Å, so the supercell may be too small for it, or the crystal unstable. The crystal itself has a lower form, into which the defect lets it relax. With the atom put back, the supercell of 48 atoms relaxes to 8 meV per atom under the crystal, or 0.38 eV in all. There N has moved furthest, by 2.78 Å, and to within 0.1 Å the space group is P1. In a metal, so small a gain may come from the sampling of k-points. In a supercell of 48 atoms that repeats every 11.1 Å, the calculation gave 0.24 eV for the vacancy on Bi2, against rhombohedral Bi (space group R-3m). The vacancy is set against the supercell relaxed without it, which lies 0.38 eV under the undistorted crystal. A lone vacancy's energy in this crystal may be very different, so nothing here counts as a value. A learned potential (PET-OMat) finds the crystal itself ready to distort, as DFT does, so DFT started from the undistorted crystal. Other minima weren't looked for, and one may be lower.", "The remaining notes are on the crystal's structure and ground state.", "The crystal's relaxation moved far from the starting structure.", "Spin–orbit coupling takes the ground state's density of states at the Fermi level from 0.17 to 0.26 per eV per atom."]}, "run_times": {"this_property": ["The learned potential PET-OMat, relaxations of a supercell with a vacancy (47 atoms, 2 defect positions): 2.0 min on 16 vCPUs (AMD EPYC).", "r²SCAN+rVV10 relaxation in a fixed cell, 3 runs (12 k-points): from 5.1 min (48 atoms, 34 steps) to 8.1 min (47 atoms, 53 steps) on 16 vCPUs (AMD EPYC), summing to 18 min.", "r²SCAN+rVV10 single point, 5 runs: from 7 s (12 atoms, 48 k-points) to 4.2 min (48 atoms, 120 k-points) on 16 vCPUs (AMD EPYC), summing to 13 min.", "Together these used 8.9 vCPU-hours.", "Its runs, timed or not, include those on the perfect crystal, but not any shared ones behind its element's energy."]}}